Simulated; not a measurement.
{"formula": "Rb2PuO2Cl4", "space_group": "C2/m", "property": "refractive index and optical absorption", "method": {"name": "r²SCAN+rVV10 by independent particles, moved to HSE06's gap, without excitons, local fields, phonons or spin–orbit coupling", "program": "dft", "known_error": "We have no test on magnets, and in our tests on 54 other crystals with direct gaps over 1.2 eV, it missed the refractive index measured below the gap by 3% on average."}, "notes": ["Spin–orbit coupling, which is left out, splits a partly filled f shell, and may change the gap and this spectrum markedly.", "The onsets share the error of HSE06's gap. We have no test on such magnets, and in our tests on four magnetic dioxides of actinides HSE06 missed the measured gap by 0.3 eV on average.", "The remaining notes are on the crystal's structure and ground state.", "A partly filled 5f shell has several states in r²SCAN, and a calculation can end in one that is up to 0.1 eV per atom above the lowest, with another gap and another ranking of the magnetic orders.", "r²SCAN puts the filled 5f levels of plutonium too high and the empty ones too low, so the real gap may be much wider than r²SCAN's, as it was by 1.5 to 2 eV in our tests of three dioxides.", "r²SCAN+rVV10 can choose the wrong magnetic order, or give one to a crystal that really has none."], "caution": "The crystal's structure or ground state is in some doubt; see the notes after the results.", "values": {"refractive_index_at_long_wavelengths": 1.75, "electronic_permittivity": 3.08, "refractive_index_at_589_nm": 1.8, "refractive_index_at_589_nm_by_polarisation": {"at 23° from a": 1.78, "at 31° from c": 1.79, "along b": 1.82}, "birefringence_at_long_wavelengths": 0.033, "birefringence_at_589_nm": 0.044, "abbe_number": 19, "onset_of_direct_absorption_at_1_per_μm_eV": 2.89, "onset_above_band_gap_eV": 0.14, "onset_of_direct_absorption_at_10_per_μm_eV": 3.6, "direct_absorption_at_589_nm_per_μm": 0, "efficiency_of_an_ideal_solar_cell_0.5_μm_thick_by_direct_absorption_percent": 4.1}, "structure": {"cell": {"a": 11.221, "b": 7.511, "c": 5.533, "beta": 98.17}, "sites": [["Rb", "4i", 0.3407, 0, 0.695], ["Pu", "2a", 0, 0, 0], ["O", "4i", 0.1174, 0, 0.2428], ["Cl", "8j", 0.1079, 0.2582, 0.7826]], "relaxed_in": "r²SCAN+rVV10", "starting_structure": "a measured one from the Crystallography Open Database"}, "ground_state": {"method": "r²SCAN+rVV10", "program": "dft", "energy_above_hull_meV_per_atom": 0, "magnetic_order": "antiferromagnetic"}, "notes_on_the_results": {"notes": ["Every transition is moved up by 1.49 eV, which makes the least direct gap 2.84 eV, as in HSE06. The band gap in HSE06 is 2.75 eV, and without phonons nothing is absorbed between the two.", "The transition across r²SCAN+rVV10's least direct gap is forbidden or nearly so: its Kane energy 2|p|²/m is under 0.01 eV. No transition at that point up to 3.0 eV higher has a mean Kane energy of 1 eV.", "Some polarisation reaches 1 per μm at 2.86 eV, and at 3.58 eV all of them do, a spread of 0.72 eV. The first polarisation lies along b and the last at 49° from a, 90° apart. In between, the strongest absorption falls back to 0.04 per μm, at 3.09 eV.", "Up to 10 eV, the mean ε₂, smoothed, has 6 peaks, of which the lowest in energy and the most prominent are 0.80 at 3.9 eV, 1.5 at 5.3 eV, 3.0 at 7.8 eV and 2.9 at 8.9 eV.", "Sunlight (AM1.5G) offers 3.5 mA/cm² above the band gap of 2.75 eV, of which a film 500 nm thick on a mirror, with no reflection at its front, absorbs 1.9 by direct transitions. With only the radiative loss of a perfect absorber with that gap, a film's efficiency would be 4.1%. That is as uncertain as the absorption near the edge.", "The shift exceeds the gap that it corrects, so the strength of the absorption near the edge is uncertain. Where that absorption is strong, the index is uncertain too, even at long wavelengths. In a magnet one shift for all transitions is crude, and those within an ion's own shell, which colour many such crystals, are missing. With Pu, spin–orbit coupling could lower the edge by as much as 1.2 eV. If p, d or f levels of Pu form a band edge, spin–orbit coupling mixes them, which can brighten a weak or forbidden transition, though not one that parity forbids, and can shrink the spread between polarisations. r²SCAN+rVV10 misplaces the f levels of Pu, so the transitions from or to them are unreliable.", "The remaining notes are on the crystal's structure and ground state.", "The ground state's moments on plutonium are the spins alone, without the orbital moments that spin–orbit coupling brings. The real moments on plutonium, and their order, may be quite different, or they may vanish."]}, "run_times": {"this_property": ["HSE06 single point with band energies, 2 runs (18 atoms, 18 k-points, bands at 4 k-points, spin-polarised): 4.2 to 5.2 min each on 16 vCPUs (AMD EPYC).", "PBEsol+U single point, 2 runs (18 atoms, 9 k-points, spin-polarised): 6 to 22 s each on 4 vCPUs (AMD EPYC).", "PBEsol+U single point (18 atoms, 9 k-points, spin-polarised): 23 s on 16 vCPUs (AMD EPYC).", "PBEsol+U search for the lowest filling of the orbitals (18 atoms, 9 k-points, spin-polarised, light settings): 42 s on 4 vCPUs (AMD EPYC).", "r²SCAN+rVV10 single point with independent-particle optics, 2 runs (18 atoms, 96 k-points, spin-polarised): 81 s (1 k-point for the optics, 52 empty bands) and 7.5 min (108 empty bands) on 16 vCPUs (AMD EPYC).", "Together these used 5.1 vCPU-hours."]}}